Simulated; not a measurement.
{"formula": "FeTaO4", "space_group": "P2/c", "property": "relaxed structure and formation energy", "method": {"name": "r²SCAN+U (U = 2.5 eV on Fe)", "program": "dft", "known_error": "On oxides and halides with a U in our tests, it missed measured formation enthalpies by 0.03 eV per atom and volumes by 1% on average. Its competing phases and elements may have used any of our builds. Put on one zero, their energies agreed within 0.13 meV per atom in nine of ten, but about one magnetic run in fifty ended in another state."}, "notes": ["A learned potential took the relaxation's first steps, and DFT finished it. No distortion of lower symmetry was looked for, except any that an order of spins or orbitals brings, so the crystal may be unstable against one.", "The values with spin–orbit coupling rest on a further run, with no atom moved and the spins started along c. All the others leave it out.", "The hull is built from a list of measured and predicted phases of these elements, in the same method. Most of those were relaxed by a learned potential and then loosely by DFT, which in a few left the potential's cell as it was.", "The energies of the metals with a U, and of O₂, F₂ and Cl₂, each have a shift that is fitted to measured formation enthalpies.", "A label such as O1 counts that element's sites, in the structure's order.", "The formation energy is relative to Fe's fitted energy, bcc Ta and O₂'s fitted energy.", "Its gap is called direct or indirect in the zone of the magnetic cell, which is twice as large as the crystal's primitive cell and folds its bands.", "In our tests on oxides, the gap in r²SCAN with a U missed measured ones by 0.5 eV on average, and was about as often too wide as too narrow.", "r²SCAN+U can choose the wrong magnetic order, or give one to a crystal that really has none."], "structure": {"cell": {"a": 4.654, "b": 5.629, "c": 5.013, "beta": 90.14}, "sites": [["Fe", "2e", 0, 0.165, 0.25], ["Ta", "2f", 0.5, 0.6782, 0.25], ["O", "4g", 0.2316, 0.1159, 0.9153], ["O", "4g", 0.2755, 0.3873, 0.4228]], "relaxed_in": "r²SCAN+U (U = 2.5 eV on Fe)", "before_relaxation": {"source": "a calculated one from the Alexandria database", "space_group": "P2/c", "cell": {"a": 4.691, "b": 5.686, "c": 5.063, "beta": 90.1}, "sites": [["Fe", "2e", 0, 0.1619, 0.25], ["Ta", "2f", 0.5, 0.676, 0.25], ["O", "4g", 0.2311, 0.117, 0.9146], ["O", "4g", 0.2761, 0.3862, 0.4223]]}}, "values": {"formation_energy_eV_per_atom": -2.593, "energy_above_hull_meV_per_atom": 0, "band_gap_eV": 2.63, "gap_is_direct": false, "least_direct_gap_eV": 2.66, "density_g_per_cm3": 7.61, "volume_Å3_per_atom": 10.94, "magnetic_order": "antiferromagnetic", "kind_of_order_is_decided_in_this_method": true, "net_moment_μB_per_formula_unit": 0.0, "formation_energy_with_spin_orbit_eV_per_atom": -2.59, "band_gap_with_spin_orbit_eV": 2.63, "dimensions_of_bonding": 3, "is_polar": false, "nearest_neighbours_Å": {"Ta–O": 1.9, "Fe–O": 1.99}, "neighbours": {"Fe": "6 O (2 at 1.99, 2 at 2.02 and 2 at 2.08 Å) [FeO₆ octahedron, angles 81 to 102°]", "Ta": "6 O (2 at 1.90, 2 at 1.98 and 2 at 2.13 Å) [TaO₆ octahedron, uneven bonds, angles 77 to 105°]", "O1": "1 Ta at 1.90 Å and 2 Fe at 2.02 and 2.08 Å", "O2": "2 Ta at 1.98 and 2.13 Å and 1 Fe at 1.99 Å"}, "shortest_distances_of_other_pairs_Å": {"Fe–Fe": 3.12, "Ta–Ta": 3.21, "Fe–Ta": 3.53}, "lowest_mixture_of_other_formulas": [{"formula": "Ta2O5", "space_group": "C2/c", "share_of_atoms": 0.583, "formation_energy_eV_per_atom": -3.196, "structure_is_by_analogy": true}, {"formula": "Fe2O3", "space_group": "R-3c", "share_of_atoms": 0.417, "formation_energy_eV_per_atom": -1.703, "structure_is_from": "the Materials Project"}], "energy_above_that_mixture_meV_per_atom": -19}, "notes_on_the_results": {"notes": ["Through its 6 O, Fe shares edges with 2 Fe, and corners with 8 Ta. Through its 6 O, Ta shares edges with 2 Ta, and corners with 8 Fe.", "Another structure of this formula, one from the Materials Project in space group C2/m, lies 10 meV per atom above the crystal.", "Occupations of the d shells' natural orbitals, out of 1 for each spin, with U = 2.5 eV on Fe: Fe, majority 1.00 × 3, 0.99 × 2 and minority 0.25, 0.24, 0.10, 0.08, 0.07."]}, "run_times": {"relaxation_and_ground_state": ["The learned potential PET-OMat, first guess at the structure, which DFT may not use (12 atoms): 12 s on 4 vCPUs (AMD EPYC).", "r²SCAN+U single point, 13 runs: from 7 s (12 atoms, 72 k-points, light settings) to 19 s (24 atoms, 36 k-points, spin-polarised, light settings) on 4 vCPUs (AMD EPYC), summing to 2.6 min.", "r²SCAN+U single point, 9 runs (spin-polarised): from 6 s (24 atoms, 40 k-points, light settings) to 29 s (24 atoms, 150 k-points) on 16 vCPUs (AMD EPYC), summing to 99 s.", "r²SCAN+U relaxation (12 atoms, 72 k-points, spin-polarised, 7 steps): 11 s on 16 vCPUs (AMD EPYC).", "r²SCAN+U single point with band energies, 4 runs (24 atoms, spin-polarised): from 12 s (24 k-points, bands at 16 k-points) to 36 s (150 k-points, bands at 91 k-points) on 16 vCPUs (AMD EPYC), summing to 98 s.", "r²SCAN+U+SOC single point with band energies (24 atoms, 24 k-points, bands at 16 k-points): 1.8 min on 16 vCPUs (AMD EPYC).", "Together these used 95 vCPU-minutes."]}}